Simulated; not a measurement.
{"formula": "CdSe", "space_group": "P6_3mc", "property": "a dopant's or impurity's charge states, levels and formation energy", "of": {"defect": "Ni on Cd's site"}, "series": ["Guests on Cd's site in CdSe (P6_3mc)", "Ni on Cd's site in different crystals"], "results": {"r²SCAN+rVV10": {"method": {"name": "r²SCAN+rVV10 supercell at one k-point, searched from several starting structures in PBEsol, corrected for its size, and set against HSE06's band edges, with the energies of the states that are stable or nearly so from a larger supercell of 96 atoms at four k-points", "program": "VASP 6.6.1 for the supercells and the alignment of the band edges, and our DFT code for the host's permittivities, gap in HSE06 and competing phases, with our own scripts for the search, the relaxations and the size correction", "known_error": "As it's run here, against 45 measured levels of 3d metals on a site (19 in Si or Ge), this method was 0.21 eV off on average, or 17% of the gap (101% at worst), and mostly too high, where guessing mid-gap is 24% off. Any that it didn't find in the gap (8) count as at its edge. That missed our pass mark, since it often mistook the change from one guest to another. As it's run here, 30 levels of 3d metals were 0.19 eV from measured ones on average, or 22% of their mean depth, and mostly too high. Any that it didn't find in the gap (1) count as at its edge. The tests of the method as it's run here weren't blind: the calculation, and our rules for which values count, were refined after results on those cases had been seen, though nothing was fitted to them. With earlier builds and no larger supercell, a blind test passed our mark on 28 levels of Ti to Cu, nearly all in tetrahedral semiconductors, whose depths were 0.18 eV from measured ones on average (21% of the mean depth), though both in gaps of over 3.5 eV were 0.8 eV too high. Formation energies were checked only for 8 interstitial 3d metals in Si, and were 0.43 eV (16%) from measured ones on average, and mostly too low.", "formation_energies": "They are VASP's, all raised by 0.03 eV, which is our DFT code's difference from it on single points at a charge of 0, each with its own elements. That is because VASP's PAW files here are lighter."}, "values": {"host_band_gap_in_HSE06_eV": 1.58, "stable_charges": [1, 0], "transition_levels": [{"charges": "+1/0", "above_valence_band_eV": 0.25, "below_conduction_band_eV": 1.33}], "formation_energy_with_fermi_level_at_valence_band_top_eV": {"+2": 1.22, "+1": 0.48, "0": 0.73, "-1": 2.46}, "formation_energy_with_fermi_level_in_mid_gap_eV": 0.73, "growth_for_these_energies": {"favours_the_defect": "most", "chemical_potentials_from_elements_at_0_K_eV": {"Ni": 0.0, "Cd": -0.7}, "in_equilibrium_with": ["solid NiSe from the Materials Project"]}, "unpaired_electrons": {"+1": 3, "0": 2}, "capture_of_a_carrier": {"check_of_the_relaxation_energy": {"method": "r²SCAN+rVV10 in VASP, on its own structures, corrected for each cell's size", "in_the_first_supercell_at_one_k_point_eV": 0.23, "in_96_atoms_with_four_k_points_eV": 0.22}, "charge_before": 1, "captures": "electron", "zero_phonon_line_eV": 1.33, "relaxation_energy_eV": 0.23, "mean_phonon_energy_meV": 20, "huang_rhys_factor": 11.6, "classical_barrier_to_nonradiative_capture_eV": 1.3, "emission_peak_if_radiative_eV": 1.1, "emission_width_at_300_K_eV": 0.26}}, "bader_charges": {"method": "Bader's partition of r²SCAN+rVV10's density in our DFT code, on VASP's structures and spins, in units of e. They are usually much smaller than formal charges.", "by_the_cell's_charge": {"+1": {"guest": 0.73, "atom_that_it_replaces": 0.82, "nearest_neighbours": [{"element": "Se", "count": 4, "mean_charge": -0.72, "in_the_perfect_crystal": -0.82}]}, "0": {"guest": 0.74, "atom_that_it_replaces": 0.82, "nearest_neighbours": [{"element": "Se", "count": 4, "mean_charge": -0.79, "in_the_perfect_crystal": -0.82}]}}}, "second_code": {"method": "Our DFT code repeated the stable states in r²SCAN+rVV10 as single points on VASP's structures and spins, with its own PAW files and its own energies of the elements. It then searched each for a lower electronic state, with the spin free and the atoms held. The structures, the band edges, any change in a larger supercell and any hydrogen-like estimate are taken from the first calculation, so those aren't checked.", "levels_above_valence_band": {"(+1/0)": {"VASP_eV": 0.25, "dft_eV": 0.23, "difference_as_percent_of_the_gap": -0.9}}, "formation_energy_from_the_elements_in_mid_gap": {"VASP_eV": 1.41, "dft_eV": 1.43, "difference_as_percent": 1.8}, "search_by_charge": {"+1": "It found no state more than 0.05 eV lower.", "0": "It found no state more than 0.05 eV lower."}}}, "HSE06": {"method": {"name": "HSE06 supercell at one k-point, with the atoms relaxed from where r²SCAN+rVV10 left them after a search in PBEsol, and corrected for its size, with r²SCAN+rVV10's changes of energy in a larger supercell of 96 atoms at four k-points", "program": "Our DFT code, after the semilocal runs in VASP 6.6.1, with our own scripts for the search, the relaxations and the size correction", "known_error": "As it's run here, against 45 measured levels of 3d metals on a site (19 in Si or Ge), this method was 0.18 eV off on average, or 16% of the gap (101% at worst), where guessing mid-gap is 24% off. Any that it didn't find in the gap (7) count as at its edge. That missed our pass mark, since it often mistook the change from one guest to another. As it's run here, 30 levels of 3d metals were 0.18 eV from measured ones on average, or 21% of their mean depth. Any that it didn't find in the gap (5) count as at its edge. The tests of the method as it's run here weren't blind: the calculation, and our rules for which values count, were refined after results on those cases had been seen, though nothing was fitted to them."}, "values": {"host_band_gap_eV": 1.58, "stable_charges": [0], "transition_levels": []}, "second_code": {"method": "For a random sample, VASP repeated this study in HSE06 with its own PAW files, from the same structures of r²SCAN's, which it relaxed. It shares the host's gap, the step from the supercell's k-point to the valence-band top, the permittivity and r²SCAN's changes in a larger supercell. It tried only the spins that r²SCAN had, and made no search for a lower state.", "formation_energy_from_the_elements_in_mid_gap": {"dft_eV": 0.63, "VASP_eV": 0.54, "difference_as_percent": -14.0}, "result": "Neither code has a settled deep level."}}, "DD-RSH-CAM": {"method": {"name": "DD-RSH-CAM supercell at one k-point, with the atoms relaxed from where r²SCAN+rVV10 left them after a search in PBEsol, and corrected for its size, with r²SCAN+rVV10's changes of energy in a larger supercell of 96 atoms at four k-points", "program": "Our DFT code, after the semilocal runs in VASP 6.6.1, with our own scripts for the search, the relaxations and the size correction", "known_error": "As it's run here, against 42 measured levels of 3d metals on a site (19 in Si or Ge), this method was 0.23 eV off on average, or 19% of the gap (89% at worst), where guessing mid-gap is 24% off. Any that it didn't find in the gap (7) count as at its edge. That missed our pass mark, since it often mistook the change from one guest to another. It gave no value for 3 more. As it's run here, 27 levels of 3d metals were 0.44 eV from measured ones on average, or 51% of their mean depth. We count that as a miss. Any that it didn't find in the gap (7) count as at its edge. It gave no value for 3 more, which may be the harder ones. The tests of the method as it's run here weren't blind: the calculation, and our rules for which values count, were refined after results on those cases had been seen, though nothing was fitted to them."}, "values": {"host_band_gap_eV": 2.1, "stable_charges": [0], "transition_levels": []}, "second_code": {"method": "For a random sample, VASP repeated this study in DD-RSH-CAM with its own PAW files, from the same structures of r²SCAN's, which it relaxed. It shares the host's gap, the step from the supercell's k-point to the valence-band top, the permittivity and r²SCAN's changes in a larger supercell. It tried only the spins that r²SCAN had, and made no search for a lower state.", "no_value": "Its levels aren't settled, since not every run finished soundly."}}}, "agreement": "The functionals r²SCAN+rVV10, HSE06 and DD-RSH-CAM disagree on whether this defect can turn positive (a donor level): in r²SCAN+rVV10 it is stable at a charge of +1 and 0; in HSE06 and DD-RSH-CAM at 0. A level counts here however deep it is, and needn't dope the crystal. No level has a value in two of them. These results aren't independent: the hybrids start from r²SCAN+rVV10's structures and spins, or from each other's, and try no other charge, and r²SCAN+rVV10 takes HSE06's band edges.", "formation_energy_from_the_elements_in_mid_gap": {"about": "The guest comes from its element at 0 K, and any atom that it replaces returns to its own, so no compound limits their chemical potentials. The Fermi level is in the middle of HSE06's gap, and each method has its own lowest charge there. The elements have r²SCAN's structures and magnetic orders in each method, but for weak moments and moves worth under 0.05 eV, and any change that r²SCAN found in a larger supercell is added in each. Unless it's noted otherwise, the r²SCAN and rev-vdW-DF2 values are VASP's, shifted by our DFT code's difference from it on single points in r²SCAN. The HSE06 value comes from the same code and supercells as its levels, with no dispersion forces. The rev-vdW-DF2 value comes from single points in VASP on r²SCAN's structures and spins, at each charge within 0.5 eV of the lowest in r²SCAN. HSE06's and rev-vdW-DF2's formation energies haven't been checked against measurements. HSE06's value rests on elemental Ni, and a hybrid is poorly suited to a magnetic metal.", "r²SCAN+rVV10": {"program": "VASP, shifted towards our DFT code", "charge": 0, "energy_eV": 1.43}, "HSE06": {"program": "our DFT code", "charge": 0, "energy_eV": 0.63, "by_charge_with_fermi_level_at_valence_band_top_eV": {"0": 0.63}}, "rev-vdW-DF2": {"program": "VASP, shifted towards our DFT code", "charge": 0, "energy_eV": 1.58}, "agreement": {"on_the_sign": "they agree", "spread_eV": 0.95, "spread_as_percent_of_the_mean_size": 78}}, "explaining_quantities": {"about": "These are for the first supercell, and the charges that came out stable, except those whose energy is only an estimate. Each functional relaxes from the last one's structure, and stops once it's predicted to gain under 8 meV more (16 in r²SCAN, after its first step), so distances may be a few hundredths of an Å off its own minimum, or still the last one's. One k-point can split bonds that should be equal, by as much as 6% for a soft centre in a narrow gap, and so a splitting of that size doesn't show a real distortion. A guest's move off its site may be false too. Orbitals are Kohn–Sham ones at the supercell's one k-point, which misses the band edges, and count from that functional's own valence-band top with no correction for the cell's charge, so they aren't transition levels. The nearest atoms needn't all be bonded.", "host_band_edges_on_r²SCAN+rVV10's_structure_with_the_mean_potentials_aligned": {"r²SCAN+rVV10": {"valence_band_top_eV": 0.0, "conduction_band_bottom_eV": 1.07}, "HSE06": {"valence_band_top_eV": -0.29, "conduction_band_bottom_eV": 1.3}}, "host_static_permittivity_in_r²SCAN_principal_values": [9.4, 9.4, 9.9], "r²SCAN+rVV10": {"moments_and_shares": "within VASP's atomic spheres", "nearest_atoms_of_the_replaced_atom_Å": {"Se": [2.64, 2.64, 2.64, 2.65]}, "by_charge": {"+1": {"no_atom_moved_in_this_functional": true, "nearest_atoms_Å": {"Se": [2.37, 2.37, 2.37, 2.37]}, "guest_off_its_site_Å": 0.03, "largest_move_of_a_host_atom_Å": 0.3, "the_cell's_moment_μB": 3, "moment_on_the_guest_μB": 1.48, "highest_filled_orbital": {"eV": -0.2, "percent_on_the_guest": 4}, "lowest_empty_orbital": {"eV": 0.31, "percent_on_the_guest": 58}}, "0": {"nearest_atoms_Å": {"Se": [2.41, 2.41, 2.42, 2.43]}, "guest_off_its_site_Å": 0.11, "largest_move_of_a_host_atom_Å": 0.3, "the_cell's_moment_μB": 2, "moment_on_the_guest_μB": 1.44, "highest_filled_orbital": {"eV": -0.11, "percent_on_the_guest": 43}, "lowest_empty_orbital": {"eV": 1.09, "percent_on_the_guest": 80}}}}, "HSE06": {"moments_and_shares": "Hirshfeld's and Voronoi's, in our DFT code", "nearest_atoms_of_the_replaced_atom_Å": {"Se": [2.64, 2.64, 2.64, 2.65]}, "by_charge": {"0": {"nearest_atoms_Å": {"Se": [2.45, 2.45, 2.46, 2.47]}, "guest_off_its_site_Å": 0.1, "largest_move_of_a_host_atom_Å": 0.25, "the_cell's_moment_μB": 2, "moment_on_the_guest_μB": 1.65, "highest_filled_orbital": {"eV": -0.19, "percent_on_the_guest": 1}, "lowest_empty_orbital": {"eV": 2.22, "percent_on_the_guest": 74}}}}, "DD-RSH-CAM": {"moments_and_shares": "Hirshfeld's and Voronoi's, in our DFT code", "nearest_atoms_of_the_replaced_atom_Å": {"Se": [2.64, 2.64, 2.64, 2.65]}, "by_charge": {"0": {"nearest_atoms_Å": {"Se": [2.49, 2.49, 2.5, 2.51]}, "guest_off_its_site_Å": 0.08, "largest_move_of_a_host_atom_Å": 0.19, "the_cell's_moment_μB": 2, "moment_on_the_guest_μB": 1.89, "highest_filled_orbital": {"eV": -0.2, "percent_on_the_guest": 1}, "lowest_empty_orbital": {"eV": 3.2, "percent_on_the_guest": 1}}}}}, "structure": {"host": {"relaxed_in": "r²SCAN+rVV10", "relaxed_by": "our DFT code", "cell": {"a": 4.316, "c": 7.043}, "sites": [["Cd", "2b", "1/3", "2/3", 0], ["Se", "2b", "1/3", "2/3", 0.3757]], "starting_structure": "a measured one from the Crystallography Open Database"}, "defect_in_r²SCAN+rVV10": {"supercell_vectors_Å": [[8.633, 0.0, -7.043], [-4.316, 7.476, -7.043], [4.316, 7.476, 7.043]], "the_16_nearest_atoms_from_the_guest_by_charge_Å": {"+1": [["Se", 1.94, -1.11, -0.79], ["Se", 0.03, 2.23, -0.81], ["Se", 0.02, -0.01, 2.37], ["Se", -1.93, -1.11, -0.81], ["Cd", -2.12, -1.23, 3.46], ["Cd", 0.01, 2.47, 3.45], ["Cd", -4.25, 0.01, 0.01], ["Cd", -2.11, -3.7, -0.05], ["Cd", 2.16, -1.23, 3.46], ["Cd", -2.1, -1.22, -3.5], ["Cd", 0.02, 2.45, -3.49], ["Cd", -2.13, 3.7, -0.05], ["Cd", 2.13, -1.23, -3.48], ["Cd", 2.16, 3.69, 0.01], ["Cd", 2.14, -3.7, 0.01], ["Cd", 4.28, 0.02, -0.05]], "0": [["Se", -0.15, 2.3, -0.71], ["Se", 1.92, -1.26, -0.75], ["Se", -2.02, -1.12, -0.71], ["Se", -0.1, 0.0, 2.43], ["Cd", -0.09, 2.43, -3.38], ["Cd", 4.17, -0.05, 0.01], ["Cd", 2.01, 3.66, 0.08], ["Cd", 2.05, -1.28, -3.42], ["Cd", -2.19, -1.23, -3.38], ["Cd", 2.01, -1.23, 3.49], ["Cd", -0.1, 2.43, 3.52], ["Cd", -2.21, -3.68, 0.01], ["Cd", 2.07, -3.78, 0.07], ["Cd", -4.32, -0.02, 0.07], ["Cd", -2.2, -1.23, 3.51], ["Cd", -2.27, 3.72, 0.03]]}}}, "notes": {"on all the methods": ["Charges from +4 to −2 were calculated, in a supercell of 48 atoms whose images lie 11.1 Å apart. There, at one mean-value k-point, away from Γ, VASP relaxed 51 defect structures with PBEsol, and then, with r²SCAN+rVV10, the best at each charge that the defect held. A relaxation stops, often at its first step in the second functional, once it is predicted to gain under 4 meV more in the first or 8 meV in the second (16 after its first step), and that gain is counted. One that runs out of steps may have up to 50 meV left. The size correction (after Kumagai and Oba) uses a static permittivity of 9.4 to 10.0 by axis. Of the structures in PBEsol, 12 began from random distortions, at charges of +1, 0 and −1. Where PBEsol left other forms near the best there, the lowest few were relaxed in r²SCAN+rVV10 too. That stage found no clearly lower state that is counted.", "An electron that might trap itself beside it wasn't sought.", "Only the nearest neighbours are listed, so longer bonds may be left out.", "Every value leaves out spin–orbit coupling, which in r²SCAN+rVV10 narrows the host's gap by 0.12 eV (11%).", "The host was relaxed with its symmetry kept. On a coarser k-mesh that both codes took, VASP's gap with the supercell's PAW files differs from our DFT code's in HSE06 by −0.005 eV (−0.3%), and in DD-RSH-CAM by +0.011 eV (+0.5%).", "DD-RSH-CAM's share of exact exchange comes from the electronic permittivity in r²SCAN, and wasn't made self-consistent. Fitted to the screening in the random-phase approximation on r²SCAN's bands, its inverse range is 1.19 Å⁻¹.", "The search can still miss a lower structure. In 91 settled defects of a random sample, twelve further random starting structures at each charge that they held lowered the least energy at some Fermi level by over 0.1 eV in 11, in r²SCAN's first supercell. The median of those falls was 0.4 eV (17% of the gap), and the largest 1.9 eV. Counting unstable charges too, 27 of 424 states fell by over 0.1 eV. This record's values include no such further random structures.", "To scale any error here, 0.1 eV is 6.3% of this crystal's gap in HSE06. The tests and other runs of ours that the methods' notes cite mostly used earlier builds of the programs."], "on r²SCAN+rVV10": ["Aligned by the mean electrostatic potential, HSE06's valence-band top lies 0.29 eV below r²SCAN+rVV10's, and its conduction-band bottom 0.22 eV above r²SCAN+rVV10's, whose gap is 1.07 eV with the supercell's settings. Unless it is said below, a deep level stays put while those edges move, so its depth changes by that edge's shift.", "With r²SCAN+rVV10, VASP also relaxed the states that are stable or nearly so in a larger supercell, of 96 atoms whose images lie 14.1 Å apart, and corrected them likewise. That changed their energies by −0.02 eV at +1, +0.02 eV at 0 and +0.02 eV at −1. In that cell they and the perfect crystal were last relaxed with four k-points in place of one, which by itself changed their energies by up to 0.03 eV. The results include those changes, while the structures and the relaxation that follows a capture are the first cell's. Any other charge takes the change of the nearest one that was repeated. Counting from the valence-band top, the first cell alone gave (+1/0) at 0.21 eV.", "No negative state was found to be stable in the gap (though the crossing (0/−1) lies only 0.15 eV inside the conduction band).", "At a charge of 0, with two unpaired electrons and 82% of the atoms' spin on one Ni, it has 4 Se at 2.42 Å, where Cd had 4 Se at 2.64 Å. At a charge of +1, with three unpaired electrons and 61% of the atoms' spin on one Ni, it has 4 Se at 2.37 Å, where Cd had 4 Se at 2.64 Å.", "At a charge of +1 the defect can capture an electron from the conduction-band bottom, which frees 1.33 eV. The atoms then move, by 2.9 amu^½ Å in mass-weighted distance, and give 0.23 eV to phonons, so the emission peaks at 1.10 eV. Of that relaxation, 0.08 eV is the correction for the cell's size, mostly for the ions' polarisation beyond it. The motion and its forces are only those within the cell. By the forces that set off that motion, the phonons' mean energy is 20 meV, and so the Huang–Rhys factor is 12. That makes the band 0.16 eV wide at half its height in the cold, and 0.26 eV at 300 K. The two states' parabolas cross 1.3 eV up, which is the classical barrier to capture without light. Any error in HSE06's gap passes into these energies. Stiff modes rule the phonons' mean energy, so the Huang–Rhys factor is a lower bound. This isn't the light of a transition within Ni's own d or f shells, which wasn't calculated. In our tests of an earlier version of this method in GaN, emission peaks were 0.15 to 0.9 eV too low, or 4 to 26% of its gap.", "Where Ni has a partly filled d or f shell, its levels are less sure, since r²SCAN misplaces such a shell.", "With the Fermi level at the valence-band top, the formation energy is 3.50 eV at a charge of +4 and 5.28 eV at −2. By these runs those charges are never stable, and in a larger cell the defect may not keep them.", "At a charge of +2, where it isn't stable, the last carriers may be the band's own, which only so small a cell holds near the defect. The level (+1/0) lies inside r²SCAN's own valence band, and would leave the gap if it moved with that edge to HSE06's.", "The chemical potentials rest on energies at 0 K in r²SCAN+rVV10, by our DFT code, of the elements, the host and any competing phases, each relaxed within its symmetry and searched for lower magnetic states in small cells. Those phases were picked from lists of known and predicted crystals by earlier calculations and learned potentials' estimates, so one may have been missed. Unmeasured cells that seem to be only the host with a little of the guest weren't counted.", "The formation energy depends only on the difference between the two chemical potentials, and other pairs may give the same."], "on HSE06": ["Our DFT code then relaxed the perfect cell and seven of the defect's structures in HSE06, on the same lattice but without dispersion forces. The perfect cell's atoms hardly moved. The valence-band top and the gap of 1.58 eV are HSE06's by our DFT code for the crystal's own cell, whose atoms were relaxed likewise, but on a k-mesh and with its symmetry kept. That hardly changed the gap.", "At each structure's end our DFT code searched for a lower electronic state, with the net spin free. The atoms were held in that search, so it can miss a state that is lower only once they have moved. At a charge of +4 it found a state 0.42 eV lower, with a net moment of 2.0 μB, which isn't counted, since a carrier is in a band or a wide orbital there, which gains too much by exchange with itself in so small a cell. At a charge of +2 it found a state 0.61 eV lower, with a net moment of 2.0 μB, which isn't counted, since a carrier is in a band or a wide orbital there, which gains too much by exchange with itself in so small a cell. At a charge of −2 it found a state 0.50 eV lower, with a net moment of 0.0 μB, which isn't counted, since a carrier is in a band or a wide orbital there, which gains too much by exchange with itself in so small a cell.", "With r²SCAN+rVV10, VASP also relaxed the states that are stable or nearly so in a larger supercell, of 96 atoms whose images lie 14.1 Å apart, and corrected them likewise. That changed their energies by −0.02 eV at +1, +0.02 eV at 0 and +0.02 eV at −1. In that cell they and the perfect crystal were last relaxed with four k-points in place of one, which by itself changed their energies by up to 0.03 eV. HSE06 wasn't run in that cell, and its energies at those charges are given the same changes. Any other charge takes the change of the nearest one that was repeated.", "The defect is neutral at every Fermi level, with no level found in the gap. No positive state was found to be stable in the gap (though the crossing (+1/0) lies only 0.13 eV inside the valence band). No negative state was found to be stable in the gap (though the crossing (0/−1) lies only 0.22 eV inside the conduction band).", "Counting from the valence-band top, the study from r²SCAN+rVV10's energies, in the same gap, has (+1/0) at 0.25 eV.", "At a charge of 0, with two unpaired electrons and 83% of the atoms' spin on one Ni, it has 4 Se at 2.46 Å, where Cd had 4 Se at 2.64 Å.", "The defect's own relaxation in HSE06 gained 0.05 eV at +4, 0.06 eV at +2, 0.10 eV at +1, 0.03 eV at 0, 0.05 eV at −1 and 0.02 eV at −2.", "Where Ni has a partly filled d or f shell, its levels are less sure, since its starting structures and spins come from semilocal functionals, and a hybrid too can misplace such a shell."], "on DD-RSH-CAM": ["Our DFT code then relaxed the perfect cell and seven of the defect's structures in DD-RSH-CAM, on the same lattice but without dispersion forces. The perfect cell's atoms hardly moved. The valence-band top and the gap of 2.10 eV are DD-RSH-CAM's by our DFT code for the crystal's own cell, whose atoms were relaxed likewise, but on a k-mesh and with its symmetry kept. That hardly changed the gap. DD-RSH-CAM's share of exact exchange falls from 100% at short range to 16% at long range, which is the inverse of the crystal's electronic permittivity, and is half way between at 0.4 Å.", "At each structure's end our DFT code searched for a lower electronic state, with the net spin free. The atoms were held in that search, so it can miss a state that is lower only once they have moved. At a charge of −2 it found a state 1.98 eV lower, with a net moment of 2.0 μB, which isn't counted, since a carrier is in a band or a wide orbital there, which gains too much by exchange with itself in so small a cell.", "With r²SCAN+rVV10, VASP also relaxed the states that are stable or nearly so in a larger supercell, of 96 atoms whose images lie 14.1 Å apart, and corrected them likewise. That changed their energies by −0.02 eV at +1, +0.02 eV at 0 and +0.02 eV at −1. In that cell they and the perfect crystal were last relaxed with four k-points in place of one, which by itself changed their energies by up to 0.03 eV. DD-RSH-CAM wasn't run in that cell, and its energies at those charges are given the same changes. Any other charge takes the change of the nearest one that was repeated.", "The defect is neutral at every Fermi level, with no level found in the gap. No positive state was found to be stable in the gap. No negative state was found to be stable in the gap.", "Counting from the valence-band top, the study from r²SCAN+rVV10's energies, in HSE06's gap of 1.6 eV, has (+1/0) at 0.25 eV. That puts (+1/0) 1.33 eV below HSE06's conduction-band bottom.", "At a charge of 0, with two unpaired electrons and 94% of the atoms' spin on one Ni, it has 4 Se at 2.50 Å, where Cd had 4 Se at 2.64 Å.", "In DD-RSH-CAM some of the charge is in a band at a charge of +4, +2 and +1, so those are left out.", "The defect's own relaxation in DD-RSH-CAM gained 0.13 eV at 0, 0.13 eV at −1 and 0.35 eV at −2.", "Where Ni has a partly filled d or f shell, its levels are less sure, since its starting structures and spins come from semilocal functionals, and a hybrid too can misplace such a shell.", "These further numbers aren't settled. A state at a charge of +1 isn't counted, since some of the charge is in a band. If it is counted, then by DD-RSH-CAM's own states, at +4, +2, +1, 0, −1 and −2, (+1/0) lies 0.02 eV above the valence-band top. The energy of so spread a hole depends on the cell. At its one k-point, the perfect crystal's highest filled level lies 0.20 eV below the valence-band top, and the hole gains up to 0.26 eV by exchange with itself."]}, "run_times": ["HSE06 single point, with a search for lower states, in our DFT code (48 atoms): 310 s on 8 vCPUs (AMD EPYC).", "HSE06 relaxation, with a search for lower states, in our DFT code, 8 runs (48 atoms): 175 to 7,705 s each on 8 vCPUs (AMD EPYC, Intel Xeon).", "HSE06 band edges of the host in our DFT code (4 atoms): 23 s on 16 vCPUs (Intel Xeon).", "HSE06 relaxation of the host's own cell in our DFT code (4 atoms): 55 s on 8 vCPUs (Intel Xeon).", "DD-RSH-CAM single point, with a search for lower states, in our DFT code (48 atoms): 1,063 s on 8 vCPUs (Intel Xeon).", "DD-RSH-CAM relaxation, with a search for lower states, in our DFT code, 8 runs (48 atoms): 172 to 11,876 s each on 8 vCPUs (AMD EPYC, Intel Xeon).", "DD-RSH-CAM band edges of the host in our DFT code (4 atoms): 14 s on 16 vCPUs (AMD EPYC).", "DD-RSH-CAM relaxation of the host's own cell in our DFT code (4 atoms): 51 s on 8 vCPUs (Intel Xeon).", "HSE06 single point of a reference in our DFT code, 2 runs (1 to 2 atoms): 22 to 94 s each on 8 vCPUs (AMD EPYC).", "r²SCAN+rVV10 single point, with a search for lower states, in our DFT code, 3 runs (48 atoms): 109 to 249 s each on 8 vCPUs (Intel Xeon).", "r²SCAN+rVV10 single point of a reference in our DFT code, 2 runs (1 to 2 atoms): 5 s each on 8 vCPUs (AMD EPYC)."]}